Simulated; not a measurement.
{"formula": "Ba2SbAs", "space_group": "Cm", "property": "relaxed structure and formation energy", "method": {"name": "r²SCAN+rVV10", "program": "dft"}, "notes": ["A learned potential took the relaxation's first steps, and DFT finished it. No distortion of lower symmetry was looked for, except any that an order of spins or orbitals brings, so the crystal may be unstable against one.", "The values with spin–orbit coupling rest on a further run, with no atom moved. All the others leave it out.", "The hull is built from a list of measured and predicted phases of these elements, in the same method. Most of those were relaxed by a learned potential and then loosely by DFT, which in a few left the potential's cell as it was.", "A label such as Ba1 counts that element's sites, in the structure's order.", "The formation energy is relative to bcc Ba, rhombohedral Sb and grey As.", "Our list of phases has no other structure of this formula, so none was compared."], "caution": "Some of these results are doubtful; see the notes after them.", "values": {"formation_energy_eV_per_atom": -1.2, "energy_above_hull_meV_per_atom": 71, "cohesive_energy_eV_per_atom": 3.78, "band_gap_eV": 0.0, "states_at_fermi_level_per_eV_per_atom": 0.02, "unenhanced_sommerfeld_coefficient_mJ_per_K2_per_mol_of_atoms": 0.06, "density_g_per_cm3": 5.39, "volume_Å3_per_atom": 36.32, "magnetic_order": "none", "formation_energy_with_spin_orbit_eV_per_atom": -1.202, "band_gap_with_spin_orbit_eV": 0.0, "states_at_fermi_level_with_spin_orbit_per_eV_per_atom": 0.03, "dimensions_of_bonding": 3, "is_polar": true, "nearest_neighbours_Å": {"Sb–As": 2.68, "Ba–As": 3.27}, "neighbours": {"Ba1": "3 As (1 at 3.27 and 2 at 3.70 Å), 4 Sb (2 at 3.44 and 2 at 3.63 Å) and 1 Ba at 3.56 Å", "Ba2": "4 As (2 at 3.37 and 2 at 3.66 Å), 3 Sb (1 at 3.44 and 2 at 3.57 Å) and 1 Ba at 3.56 Å", "Sb": "1 As at 2.68 Å and 3 Ba at 3.44 Å", "As": "1 Sb at 2.68 Å and 7 Ba at 3.27 to 3.70 Å"}, "lowest_mixture_of_other_formulas": [{"formula": "Ba5Sb4", "space_group": "Cmce", "share_of_atoms": 0.562, "formation_energy_eV_per_atom": -1.316, "structure_is_from": "the Materials Project"}, {"formula": "Ba3As4", "space_group": "Fdd2", "share_of_atoms": 0.438, "formation_energy_eV_per_atom": -1.213, "structure_is_by_analogy": true}], "energy_above_that_mixture_meV_per_atom": 71}, "structure": {"cell": {"a": 12.099, "b": 4.735, "c": 5.147, "beta": 99.72}, "sites": [["Ba", "2a", 0, 0, 0], ["Ba", "2a", 0.2541, 0, 0.4638], ["Sb", "2a", 0.5419, 0, 0.5428], ["As", "2a", 0.7257, 0, 0.9147]], "relaxed_in": "r²SCAN+rVV10", "before_relaxation": {"source": "a calculated one from the Alexandria database", "space_group": "Cm", "cell": {"a": 12.296, "b": 4.796, "c": 5.189, "beta": 99.32}, "sites": [["Ba", "2a", 0, 0, 0], ["Ba", "2a", 0.257, 0, 0.4739], ["Sb", "2a", 0.5442, 0, 0.5443], ["As", "2a", 0.7262, 0, 0.9196]]}}, "notes_on_the_results": {"notes": ["The states at the Fermi level are averaged over about 0.1 eV. Its bands overlap so little that this average may be what gives it most of them, so they and the Sommerfeld coefficient are only rough.", "Through its 3 As, Ba1 shares edges with 2 Ba, and corners with 14 Ba (Ba–As–Ba 80 to 137°). Through its 4 As, Ba2 shares edges with 6 Ba, and corners with 12 Ba (Ba–As–Ba 83 to 168°). That count leaves out Sb.", "No moments survive from a start with parallel spins.", "Any gap is under 0.05 eV, as the valence and conduction bands touch or nearly do. They are at most 0.03 eV apart.", "With spin–orbit coupling any gap is at most 0.02 eV.", "Its bands, in r²SCAN+rVV10, touch or overlap only slightly, and that functional can close a real gap."], "on_the_method": {"known_error": "On compounds with a large volume per atom in our tests, it missed measured formation enthalpies by 0.06 eV per atom and volumes by 1.7% on average. Its competing phases and elements may have used any of our builds. Put on one zero, their energies agreed within 0.13 meV per atom in nine of ten, but about one magnetic run in fifty ended in another state."}}, "run_times": {"relaxation_and_ground_state": ["The learned potential PET-MAD, first guess at the structure, which DFT may not use (4 atoms): 17 s on 4 vCPUs (AMD EPYC).", "r²SCAN+rVV10 single point, 3 runs (4 atoms): from 8 s (240 k-points, light settings) to 18 s (240 k-points, spin-polarised, light settings) on 4 vCPUs (AMD EPYC), summing to 37 s.", "r²SCAN+rVV10 relaxation (4 atoms, 120 k-points, 7 steps): 15 s on 4 vCPUs (AMD EPYC).", "r²SCAN+rVV10 relaxation, 2 runs (4 atoms): 12 s (288 k-points, 5 steps) and 37 s (1,536 k-points, 4 steps) on 16 vCPUs (AMD EPYC).", "r²SCAN+rVV10 single point with band energies, 2 runs (4 atoms, 360 k-points): 13 s (bands at 419 k-points) and 28 s (bands at 1,522 k-points) on 16 vCPUs (AMD EPYC).", "r²SCAN+rVV10 single point with band energies (4 atoms, 360 k-points, bands at 15 k-points): 13 s on 4 vCPUs (AMD EPYC).", "r²SCAN+rVV10 single point with density of states (4 atoms, 1,296 k-points): 30 s on 16 vCPUs (AMD EPYC).", "r²SCAN+rVV10+SOC single point with density of states (4 atoms, 1,296 k-points): 2.3 min on 16 vCPUs (AMD EPYC).", "r²SCAN+rVV10+SOC single point with band energies (4 atoms, 1,296 k-points, bands at 13 k-points): 41 s on 16 vCPUs (Intel Xeon).", "Together these used 85 vCPU-minutes."]}}